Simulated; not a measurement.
{"formula": "In2P2S6", "space_group": "Pc", "property": "relaxed structure and formation energy", "method": {"name": "r²SCAN+rVV10", "program": "dft"}, "notes": ["A learned potential took the relaxation's first steps, and DFT finished it. No distortion of lower symmetry was looked for, except any that an order of spins or orbitals brings, so the crystal may be unstable against one.", "The hull is built from a list of measured and predicted phases of these elements, in the same method. Most of those were relaxed by a learned potential and then loosely by DFT, which in a few left the potential's cell as it was.", "A label such as In1 counts that element's sites, in the structure's order.", "The formation energy is relative to fcc In, black P (measured enthalpies usually start from red P or else from white P, which lies higher) and orthorhombic S₈."], "caution": "Some of these results are doubtful; see the notes after them.", "structure": {"cell": {"a": 6.404, "b": 7.716, "c": 11.574, "beta": 123.32}, "sites": [["In", "2a", 0, 0.0576, 0], ["In", "2a", 0.4236, 0.4193, 0.5486], ["P", "2a", 0.1003, 0.3135, 0.7434], ["P", "2a", 0.3505, 0.0818, 0.844], ["S", "2a", 0.1384, 0.1018, 0.3597], ["S", "2a", 0.2904, 0.525, 0.7611], ["S", "2a", 0.4508, 0.0169, 0.2182], ["S", "2a", 0.6453, 0.1847, 0.0209], ["S", "2a", 0.857, 0.2467, 0.5403], ["S", "2a", 0.9518, 0.3423, 0.8627]], "relaxed_in": "r²SCAN+rVV10", "before_relaxation": {"source": "a calculated one from the Alexandria database", "space_group": "Pc", "cell": {"a": 6.505, "b": 8.153, "c": 11.802, "beta": 122.51}, "sites": [["In", "2a", 0, 0.0386, 0], ["In", "2a", 0.4215, 0.422, 0.5571], ["P", "2a", 0.1141, 0.2971, 0.7572], ["P", "2a", 0.3483, 0.0671, 0.8449], ["S", "2a", 0.1387, 0.11, 0.3599], ["S", "2a", 0.3142, 0.4947, 0.7838], ["S", "2a", 0.4393, 0.0214, 0.2158], ["S", "2a", 0.6425, 0.1546, 0.019], ["S", "2a", 0.879, 0.2518, 0.5553], ["S", "2a", 0.9607, 0.3174, 0.872]]}}, "values": {"formation_energy_eV_per_atom": -0.405, "energy_above_hull_meV_per_atom": 135, "cohesive_energy_eV_per_atom": 3.49, "band_gap_eV": 0.85, "gap_is_direct": false, "least_direct_gap_eV": 1.04, "density_g_per_cm3": 3.36, "volume_Å3_per_atom": 23.9, "magnetic_order": "none", "dimensions_of_bonding": 3, "is_polar": true, "nearest_neighbours_Å": {"P–S": 1.98, "In–S": 2.55}, "neighbours": {"In1": "6 S (5 at 2.55 to 2.65 and 1 at 3.28 Å) [distorted InS₅ square pyramid; 1 more S at 3.77 Å]", "In2": "7 S at 2.98 to 3.46 Å [2 more S at 3.82 to 3.85 Å]", "P1 and P2": "3 S at 1.98 to 2.07 Å and 1 P at 2.25 Å", "S1, S3, S4 and S5": "1 P at 2.03 to 2.05 Å and 2 In (1 at 2.55 to 2.65 and 1 at 3.12 to 3.46 Å)", "S2": "1 P at 1.98 Å and 2 In at 2.98 and 3.12 Å", "S6": "1 P at 2.07 Å and 3 In (1 at 2.63, 1 at 3.16 and 1 at 3.39 Å)"}, "shortest_distances_of_other_pairs_Å": {"In–P": 3.5}, "lowest_mixture_of_other_formulas": [{"formula": "In4(P2S6)3", "space_group": "P2_1/c", "share_of_atoms": 0.7, "formation_energy_eV_per_atom": -0.495, "structure_is_from": "the Materials Project"}, {"formula": "In2S3", "space_group": "I4_1/amd", "share_of_atoms": 0.25, "formation_energy_eV_per_atom": -0.772, "structure_is_from": "the Materials Project"}, {"formula": "P", "share_of_atoms": 0.05}], "energy_above_that_mixture_meV_per_atom": 135}, "notes_on_the_results": {"notes": ["Through its 6 S, In1 shares an edge with 1 P, and corners with 7 In (In–S–In 102 to 176°) and 4 P. Through its 7 S, In2 shares edges with 2 P, and corners with 9 In and 3 P. Through its 3 S, P1 shares edges with 2 In, and corners with 3 In. Through its 3 S, P2 shares an edge with 1 In, and corners with 4 In.", "Another structure of this formula, one built by analogy with a form of InSbS₃, in space group Pnma, lies 46 meV per atom above the crystal.", "No moments survive from a start with parallel spins.", "The band gap is indirect, from the zone-boundary point k = (0, 0.5, 0) to a point near k = (0.39, 0.5, −0.76). The least direct gap lies at the zone-boundary point k = (0.5, 0.5, 0). Here k is in the reciprocal axes of the conventional cell.", "At its size, the gap in r²SCAN+rVV10 is typically 20 to 40% too narrow, by our tests, and can be under half the real one."], "on_the_method": {"known_error": "On compounds with a large volume per atom in our tests, it missed measured formation enthalpies by 0.06 eV per atom and volumes by 1.7% on average. Its competing phases and elements may have used any of our builds. Put on one zero, their energies agreed within 0.13 meV per atom in nine of ten, but about one magnetic run in fifty ended in another state."}}, "run_times": {"relaxation_and_ground_state": ["The learned potential PET-MAD, first guess at the structure, which DFT may not use (20 atoms): 28 s on 4 vCPUs (AMD EPYC).", "r²SCAN+rVV10 single point (20 atoms, 24 k-points, spin-polarised): 9 s on 16 vCPUs (AMD EPYC).", "r²SCAN+rVV10 relaxation, 2 runs (20 atoms): 12 s (80 k-points, 2 steps) and 24 s (40 k-points, 10 steps) on 16 vCPUs (AMD EPYC).", "r²SCAN+rVV10 single point with band energies, 2 runs (20 atoms, 54 k-points): 16 s (bands at 31 k-points) and 28 s (bands at 114 k-points) on 16 vCPUs (AMD EPYC).", "Together these used 26 vCPU-minutes."]}}